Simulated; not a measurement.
{"formula": "CaAu5Zn", "space_group": "I-4m2", "property": "surface energy and work function", "of": {"face": "(1 1 0)", "terminations": ["half a plane of Au, with AuZn at 0.52 Å beneath it as cut", "half a plane of Au, with CaAu2 at 1.98 Å beneath it as cut"]}, "method": {"name": "r²SCAN on a slab", "program": "dft", "known_error": "In our r²SCAN tests, work functions were 0.2 eV too low on average and up to 0.7 (37 faces of 16 crystals), and five elements' mean surface energies within 21% of measurement; compounds' are untested."}, "notes": ["The surface stress is rough: in our test on one face of a metal, it went from 0.8 to 1.9 N/m with the mesh and the thickness.", "The cut leaves half of one plane on each side, and a face that ends in a whole plane can have very different values.", "The cut breaks 18.9 Au–Au (2.80 to 2.88 Å), 11.3 Au–Zn (2.88 Å) and 9.5 Ca–Au (3.03 to 3.30 Å) bonds per nm², for the two new faces together.", "The slab's two sides differ, so its energy and stress are their means, and any pair of numbers is in the order of the terminations.", "The slab is bare and stoichiometric. A learned potential (PET-OMat) chose its cut and starting positions, from which r²SCAN relaxed it, with its middle held. A reconstruction may have been missed, and no other thickness was tried.", "The values leave out spin–orbit coupling."], "structure": {"cell": {"a": 7.077, "c": 5.283}, "sites": [["Ca", "2a", 0, 0, 0], ["Au", "2c", 0, 0.5, 0.25], ["Au", "8g", 0.3024, 0.3024, 0], ["Zn", "2d", 0, 0.5, 0.75]], "relaxed_in": "r²SCAN", "starting_structure": "a calculated one, made by putting other elements into a structure from the Materials Project or the Crystallography Open Database and relaxing it with the learned potential PET-OMat", "slab": {"atoms": 42, "thickness_A": 15.0, "surface_cell": {"a": 5.66, "b": 9.37, "gamma": 85.6}}}, "values": {"mean_surface_energy_J_per_m2": 0.94, "work_function_eV": [4.85, 4.28], "mean_tensile_surface_stress_averaged_over_directions_N_per_m": 1.6, "outer_atoms_move_out_from_slab_middle_A": [{"Au": -0.09}, {"Au": -0.3}]}, "ground_state": {"method": "r²SCAN", "program": "dft", "energy_above_hull_meV_per_atom": 0, "magnetic_order": "none"}, "notes_on_the_results": {"notes": ["Another cut of this face gives 0.79 J/m², as the mean of its two sides."]}, "run_times": {"this_property": ["The learned potential PET-OMat, first guess at the structure, which DFT may not use (7 atoms): 11 s on 4 vCPUs (Intel Xeon).", "The learned potential PET-OMat, screening and relaxations of candidate slabs, 3 runs (at most 112 atoms): from 43 s (1 face) to 4.8 min (12 faces) on 16 vCPUs (AMD EPYC), summing to 7.0 min.", "r²SCAN relaxation in a fixed cell, 5 runs (cell with vacuum): from 52 s (21 atoms, 49 k-points, 5 steps) to 4.2 min (42 atoms, 28 k-points, 5 steps) on 16 vCPUs, summing to 10 min.", "r²SCAN single point, 7 runs: from 34 s (21 atoms, 110 k-points, cell with vacuum) to 6.0 min (56 atoms, 56 k-points, cell with vacuum) on 16 vCPUs, summing to 19 min.", "r²SCAN single point, 3 runs (7 atoms): from 2.1 min (1,600 k-points) to 4.1 min (1,672 k-points) on 4 vCPUs (Intel Xeon), summing to 9.4 min.", "Together these used 10 vCPU-hours.", "These runs were for 5 cuts of its faces together."]}}